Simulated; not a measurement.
{"formula": "Cs4AtBr3", "space_group": "Cmmm", "property": "spin–orbit splittings at the band edges", "method": {"name": "r²SCAN with spin–orbit coupling", "program": "dft", "known_error": "In our tests on 11 semiconductors with no atom heavier than tellurium, r²SCAN's split-off energies were typically 5% under the measured ones (in Carrier and Wei, arXiv:cond-mat/0403409), while its gaps are usually too narrow, and its spin splittings have had only one test against measurement (Sakano et al., arXiv:1205.3005)."}, "notes": ["The bands, and so the gap, were made self-consistent with spin–orbit coupling, with no atom moved.", "The crystal has an inversion, which with time reversal keeps every level twofold, so no band's spins are split.", "The remaining notes are on the crystal's structure and ground state.", "Nearly all the compounds of At from which the hull is built are copies of like elements' compounds, so a missing competing phase is likelier than usual.", "Spin–orbit coupling, left out unless a result names it, is strong in At. In our r²SCAN tests it raised four astatides' formation energies by 0.2 eV per At atom, lowered KAtF₄'s by as much, and narrowed the astatides' gaps by up to 0.9 eV.", "The gap in r²SCAN+rVV10 is typically 20 to 30% too narrow, by our tests.", "With spin–orbit coupling a gap in r²SCAN+rVV10 is usually too narrow, so it needn't be nearer the real one than the gap without."], "structure": {"cell": {"a": 10.431, "b": 14.766, "c": 5.223}, "sites": [["Cs", "4g", 0.2336, 0, 0], ["Cs", "4j", 0, 0.2422, 0.5], ["At", "2c", 0.5, 0, 0.5], ["Br", "2d", 0, 0, 0.5], ["Br", "4e", 0.25, 0.25, 0]], "relaxed_in": "r²SCAN+rVV10", "starting_structure": "a guess, made by putting other elements into another crystal's structure, with its cell estimated from like compounds, by learned potentials and a fit to DFT's volumes"}, "values": {"r²SCAN_gap_without_the_coupling_eV": 4.17, "r²SCAN_gap_with_the_coupling_eV": 3.5, "valence_top_at": "Γ", "conduction_bottom_at": "Γ", "valence_spin_splitting_meV": 0, "valence_spin_splitting_coefficient_α_eV_Å": 0, "conduction_spin_splitting_meV": 0, "conduction_spin_splitting_coefficient_α_eV_Å": 0}, "ground_state": {"method": "r²SCAN+rVV10", "program": "dft", "energy_above_hull_meV_per_atom": 54, "magnetic_order": "none"}, "notes_on_the_results": {"notes": ["Without the coupling, the valence edge at Γ has three levels within 188 meV. With it, the second pair of levels there lies 200 meV lower than the first, and the third 1.13 eV lower. The closest fit to one threefold level has a split-off energy of 1.02 eV. That doesn't count as a value, since without the coupling another level lies 503 meV lower, and the coupling here may be strong enough to mingle the two.", "Without the coupling, the conduction edge isn't a threefold level that lies clear of the other bands, so it gets no split-off energy."]}, "run_times": {"this_property": ["r²SCAN single point, 2 runs (8 atoms): 10 s (32 k-points) and 16 s (96 k-points) on 4 vCPUs (Intel Xeon).", "r²SCAN single point with band energies, 2 runs (8 atoms, 32 k-points): 17 s (bands at 15 k-points) and 24 s (bands at 52 k-points) on 4 vCPUs (Intel Xeon).", "r²SCAN+SOC single point with band energies (8 atoms, 32 k-points, with a search for the band edges over many further k-points): 2.4 min on 16 vCPUs (Intel Xeon).", "Together these used 43 vCPU-minutes."]}}